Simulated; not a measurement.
{"formula": "Na4UMo4O16", "space_group": "I4_1/a", "property": "orbital make-up of the electronic states", "method": {"name": "r²SCAN+U (U = 1 eV on uranium and 2.7 eV on Mo), with Löwdin's projections of the states", "program": "dft", "known_error": "We haven't tested it with a U on an f shell, and without a U another choice of orbitals often changes a share by 10 to 60% of itself, and typically moves a centre by 0.1 eV, or by 0.3 for an early metal's d and 0.7 for a metal's p."}, "notes": ["The DFT code projects the states on free atoms' orbitals, made orthogonal by Löwdin's method, and our own script averages over energy, so counts and shares are approximate.", "A shell's centre is the mean energy of the middle 80% of its filled states, over all its element's atoms, and its marks are the means around their 10% and 90% points. Its count includes its share of the bonds, so a formally empty shell has one too.", "What a shell has below the lowest energy that is counted, as in the 2s bands of N, O and F, is left out, so its count can be short.", "Energies are from the valence-band top, and states are counted down to −12 eV. A shell may have gaps between its marks, so its centre is a mean and needn't be a level. Weight in a distant band can pull a mark far out, and the centre too.", "The U lowers the filled states of the shell that it acts on and raises the empty ones, so these figures depend on its size.", "In reality the 5f states of U are much changed by spin–orbit coupling and by correlation, which are left out, so their figures are only a rough guide.", "The shares of the highest filled and the lowest empty state are means over any states that are degenerate with them. Those within 0.3 eV can differ, since a flatter band nearby can outweigh that state.", "The rest of the states lies in shells that aren't named, such as most elements' outer s, or in no orbital, as between the atoms. Most metals' empty p shells aren't projected on, so their neighbours' counts and shares take in part of that weight.", "The d shell of U is wide enough to take in part of the neighbours' states, so its weight in the filled states can be too high.", "The remaining notes are on the crystal's structure and ground state.", "The ground state's moments on uranium are the spins alone, without the orbital moments that spin–orbit coupling brings. The real moments on uranium, and their order, may be quite different, or they may vanish.", "In our tests on UO₂, CeO₂ and CeF₃, the gap in r²SCAN+U was about 1 to 3 eV too narrow (against the measured gaps in Chen and Kaltsoyannis, J. Phys. Chem. C 126, 11426, 2022; Lukens et al., Chemical Science, 2023; and Itoh et al., Journal of Luminescence, 2009).", "With spin–orbit coupling a gap in r²SCAN+U is usually too narrow, so it needn't be nearer the real one than the gap without.", "r²SCAN+U can choose the wrong magnetic order, or give one to a crystal that really has none."], "caution": "The crystal's structure or ground state is in some doubt; see the notes after the results.", "structure": {"origin_choice": 2, "cell": {"a": 11.353, "c": 11.748}, "sites": [["Na", "16f", 0.118, 0.0313, 0.3443], ["U", "4a", 0, 0.25, 0.125], ["Mo", "16f", 0.0909, 0.0683, 0.8678], ["O", "16f", 0.0407, 0.4065, 0.7971], ["O", "16f", 0.061, 0.3642, 0.2856], ["O", "16f", 0.0855, 0.4255, 0.0603], ["O", "16f", 0.179, 0.4569, 0.4793]], "relaxed_in": "r²SCAN+U (U = 1 eV on uranium and 2.7 eV on Mo)", "starting_structure": "a calculated one from the Materials Project"}, "values": {"filled_shells": {"U 6d": {"electrons_per_atom": 1.4, "centre_eV": -5.05, "lower_mark_eV": -6.2, "upper_mark_eV": -3.0}, "U 5f": {"electrons_per_atom": 2.6, "centre_eV": -0.98, "lower_mark_eV": -4.4, "upper_mark_eV": 0.0}, "Mo 4d": {"electrons_per_atom": 3.4, "centre_eV": -5.32, "lower_mark_eV": -6.1, "upper_mark_eV": -4.3}, "O 2p": {"electrons_per_atom": 4.8, "centre_eV": -3.67, "lower_mark_eV": -5.7, "upper_mark_eV": -2.2}}, "shares_within_0.3_eV_of_the_valence_band_top_percent": {"U 5f": 88, "O 2p": 9, "Mo 4d": 2, "the rest": 1}, "shares_within_0.3_eV_of_the_conduction_band_bottom_percent": {"U 5f": 81, "Mo 4d": 9, "O 2p": 7, "U 6d": 1, "the rest": 2}, "shares_of_the_highest_filled_state_percent": {"U 5f": 85, "O 2p": 11, "Mo 4d": 2, "U 6d": 1, "the rest": 2}, "shares_of_the_lowest_empty_state_percent": {"U 5f": 83, "Mo 4d": 8, "O 2p": 7, "U 6d": 1, "the rest": 2}, "other_spins_edge_below_the_valence_band_top_eV": 1.92, "other_spins_edge_above_the_conduction_band_bottom_eV": 0.69, "top_and_bottom_have_opposite_spins": false}, "ground_state": {"method": "r²SCAN+U", "program": "dft", "energy_above_hull_meV_per_atom": 0, "magnetic_order": "ferromagnetic", "kind_of_order_is_decided_in_this_method": false}, "notes_on_the_results": {"notes": ["The remaining notes are on the crystal's structure and ground state.", "The magnetic order is undecided, since the lowest states are too close to rank with confidence.", "An order of the f orbitals shifts atoms by up to 0.02 Å, which is averaged out in the structure that is given.", "The electrons with a U may settle in several states, and this is the lowest that a search found in this cell.", "The ground state's band edges weren't searched for again with spin–orbit coupling, so its gap with that may be too wide."]}, "run_times": {"this_property": ["r²SCAN+U single point with density of states (50 atoms, 3×3×3 k-mesh, 7×7×7 k-mesh for the density of states, spin-polarised): 18 min on 16 vCPUs (AMD EPYC)."]}}